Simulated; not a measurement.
{"formula": "Y4IrCl5", "space_group": "C2/m", "property": "relaxed structure and formation energy", "method": {"name": "r²SCAN+rVV10", "program": "dft"}, "notes": ["The values with spin–orbit coupling rest on a further run, with no atom moved and the spins started along c. All the others leave it out.", "The hull is built from a list of measured and predicted phases of these elements, in the same method. Most of those were relaxed by a learned potential and then loosely by DFT, which in a few left the potential's cell as it was.", "In our tests the cohesive energies of 22 transition metals missed by 0.4 eV per atom on average, and a compound carries its elements' errors in proportion.", "The states at the Fermi level are averaged over about 0.1 eV.", "A label such as Y1 counts that element's sites, in the structure's order.", "Our list of phases has no other structure of this formula, so none was compared.", "Without a U, r²SCAN+rVV10 can turn an insulating oxide or halide with moments into a metal.", "r²SCAN+rVV10 can give a metal moments that are too large, or that the real one lacks, and can choose the wrong order."], "caution": "Some of these results are doubtful; see the notes after them.", "structure": {"cell": {"a": 17.751, "b": 3.892, "c": 8.165, "beta": 105.6}, "sites": [["Y", "4i", 0.1557, 0, 0.0921], ["Y", "4i", 0.4961, 0, 0.7695], ["Ir", "2a", 0, 0, 0], ["Cl", "2c", 0, 0, 0.5], ["Cl", "4i", 0.3245, 0, 0.1442], ["Cl", "4i", 0.3242, 0, 0.664]], "relaxed_in": "r²SCAN+rVV10", "before_relaxation": {"source": "a calculated one from the Alexandria database", "space_group": "C2/m", "cell": {"a": 18.867, "b": 3.918, "c": 8.314, "beta": 98.72}, "sites": [["Y", "4i", 0.1485, 0, 0.0611], ["Y", "4i", 0.4925, 0, 0.7746], ["Ir", "2a", 0, 0, 0], ["Cl", "2c", 0, 0, 0.5], ["Cl", "4i", 0.3103, 0, 0.1435], ["Cl", "4i", 0.3375, 0, 0.7019]]}}, "values": {"formation_energy_eV_per_atom": -2.013, "energy_above_hull_meV_per_atom": 33, "cohesive_energy_eV_per_atom": 5.17, "band_gap_eV": 0.0, "states_at_fermi_level_per_eV_per_atom": 0.35, "unenhanced_sommerfeld_coefficient_mJ_per_K2_per_mol_of_atoms": 0.83, "density_g_per_cm3": 4.43, "volume_Å3_per_atom": 27.16, "magnetic_order": "ferromagnetic", "kind_of_order_is_decided_in_this_method": false, "net_moment_μB_per_formula_unit": 0.83, "formation_energy_with_spin_orbit_eV_per_atom": -2.015, "band_gap_with_spin_orbit_eV": 0.0, "states_at_fermi_level_with_spin_orbit_per_eV_per_atom": 0.35, "dimensions_of_bonding": 3, "is_polar": false, "nearest_neighbours_Å": {"Y–Ir": 2.66, "Y–Cl": 2.74}, "neighbours": {"Y1": "1 Ir at 2.66 Å and 5 Cl (2 at 2.74, 2 at 2.83 and 1 at 2.91 Å)", "Y2": "2 Ir at 2.70 Å and 4 Cl (1 at 2.94, 2 at 2.95 and 1 at 3.07 Å)", "Ir": "6 Y (2 at 2.66 and 4 at 2.70 Å) [octahedron]", "Cl1": "4 Y at 2.95 Å", "Cl2": "4 Y (2 at 2.83, 1 at 2.91 and 1 at 3.07 Å)", "Cl3": "3 Y (2 at 2.74 and 1 at 2.94 Å)"}, "shortest_distances_of_other_pairs_Å": {"Y–Y": 3.73, "Ir–Ir": 3.89}, "lowest_mixture_of_other_formulas": [{"formula": "Y6IrCl10", "space_group": "P-1", "share_of_atoms": 0.729, "formation_energy_eV_per_atom": -2.275, "structure_is_by_analogy": true}, {"formula": "Y5Ir3", "space_group": "P4/ncc", "share_of_atoms": 0.152, "formation_energy_eV_per_atom": -0.801, "structure_is_from": "the Materials Project"}, {"formula": "Y2Cl3", "space_group": "C2/m", "share_of_atoms": 0.119, "formation_energy_eV_per_atom": -2.239, "structure_is_from": "the Materials Project"}], "energy_above_that_mixture_meV_per_atom": 33}, "notes_on_the_results": {"notes": ["DFT reaches this structure both by itself and after a learned potential has taken the relaxation's first steps. No distortion of lower symmetry was looked for, except any that an order of spins or orbitals brings, so the crystal may be unstable against one.", "Through its 5 Cl, Y1 shares edges with 4 Y, and corners with 5 Y (Y–Cl–Y 81 to 175°). Through its 4 Cl, Y2 shares an edge with 1 Y, and corners with 9 Y (Y–Cl–Y 81 to 180°). That count leaves out Ir.", "The formation energy is relative to hcp Y (ferromagnetic in r²SCAN+rVV10, unlike the real metal; the moments lower that metal by about 40 meV per Y atom), fcc Ir and Cl₂ molecules.", "The magnetic order is undecided, since the lowest states are too close to rank with confidence."], "on_the_method": {"known_error": "On compounds with a large volume per atom in our tests, it missed measured formation enthalpies by 0.06 eV per atom and volumes by 1.7% on average. Its competing phases and elements may have used any of our builds. Put on one zero, their energies agreed within 0.13 meV per atom in nine of ten, but about one magnetic run in fifty ended in another state."}}, "run_times": {"relaxation_and_ground_state": ["The learned potential PET-MAD, first guess at the structure, which DFT may not use (10 atoms): 14 s on 4 vCPUs (Intel Xeon).", "r²SCAN+rVV10 single point, 3 runs (10 atoms): from 9 s (80 k-points, light settings) to 27 s (36 k-points, spin-polarised) on 4 vCPUs (Intel Xeon), summing to 62 s.", "r²SCAN+rVV10 single point, 8 runs: from 11 s (10 atoms, 80 k-points, spin-polarised, light settings) to 42 s (20 atoms, 40 k-points, spin-polarised, light settings) on 16 vCPUs (Intel Xeon), summing to 3.4 min.", "r²SCAN+rVV10 relaxation, 6 runs (10 atoms): from 8 s (36 k-points, 2 steps) to 68 s (405 k-points, spin-polarised, 4 steps) on 16 vCPUs (Intel Xeon), summing to 2.9 min.", "r²SCAN+rVV10 single point with band energies (10 atoms, 405 k-points, bands at 239 k-points, spin-polarised): 32 s on 16 vCPUs (Intel Xeon).", "r²SCAN+rVV10 single point with density of states (10 atoms, 80 k-points, 640-point k-mesh for the density of states, spin-polarised): 21 s on 16 vCPUs (Intel Xeon).", "r²SCAN+rVV10+SOC single point with density of states (10 atoms, 80 k-points, 640-point k-mesh for the density of states): 1.9 min on 16 vCPUs (Intel Xeon).", "Together these used 2.5 vCPU-hours."]}}